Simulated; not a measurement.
{"formula": "Nb3Ni20B6", "space_group": "Fm-3m", "property": "plasma frequency and Fermi velocity", "method": {"name": "r²SCAN", "program": "The DFT code and BoltzTraP2 26.3.1", "known_error": "In our tests on 28 metals, its plasma frequencies missed the measured ones by 13% in the median and were mostly too high, most of all in the magnets Fe and FeSn, at 1.7 and 2.6 times the measured."}, "notes": ["BoltzTraP2 interpolated the bands from 455 irreducible k-points. The sums over the Fermi surface are at 300 K, without spin–orbit coupling. The plasma frequency is Drude's, unscreened. All electrons are taken to have one mean free path λ, which isn't calculated. Correlations that make electrons heavier are left out."], "structure": {"cell": {"a": 10.501}, "sites": [["Nb", "4a", 0, 0, 0], ["Nb", "8c", 0.25, 0.25, 0.25], ["Ni", "32f", 0.3843, 0.3843, 0.3843], ["Ni", "48h", 0, 0.1718, 0.1718], ["B", "24e", 0.2669, 0, 0]], "relaxed_in": "r²SCAN", "starting_structure": "a calculated one from the Materials Project"}, "values": {"plasma_frequency_eV": 2.44, "rms_fermi_velocity_1e5_m_per_s": 1.77, "resistivity_times_mean_free_path_1e-16_ohm_m2": 16.0}, "ground_state": {"method": "r²SCAN", "program": "dft", "energy_above_hull_meV_per_atom": 0, "magnetic_order": "none"}, "notes_on_the_results": {"notes": ["On their own k-mesh, these sums have 0.72 states per eV and atom at the Fermi level."]}, "run_times": {"this_property": ["r²SCAN single point with band energies, 10 runs (29 atoms, 6×6×6 k-mesh): from 19 s (bands at 35 k-points) to 2.9 min (bands at 320 k-points) on 16 vCPUs, summing to 12 min.", "BoltzTraP2, band interpolation and Boltzmann transport, 5 runs (29 atoms, 10 bands): from 5 s (20 irreducible k-points) to 10 s (455 irreducible k-points) on 4 vCPUs (AMD EPYC), summing to 31 s.", "Together these used 3.3 vCPU-hours."]}}